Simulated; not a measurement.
{"formula": "HgCrO4", "space_group": "Cmcm", "property": "orbital make-up of the electronic states", "method": {"name": "r²SCAN, with Löwdin's projections of the states", "program": "our DFT code", "known_error": "In our tests on 61 crystals, our DFT code and VASP agreed within 0.05 eV on a centre and 1 point on a share nine times in ten, but another choice of orbitals often changes a share by 10 to 60% of itself, and typically moves a centre by 0.1 eV, or by 0.3 for an early metal's d and 0.7 for a metal's p."}, "notes": ["Our DFT code projects the states on free atoms' orbitals, made orthogonal by Löwdin's method, and our own script averages over energy, so counts and shares are approximate.", "A shell's centre is the mean energy of the middle 80% of its filled states, over all its element's atoms, and its marks are the means around their 10% and 90% points. Its count includes its share of the bonds, so a formally empty shell has one too.", "What a shell has below the lowest energy that is counted, as in the 2s bands of N, O and F, is left out, so its count can be short.", "Energies are from the valence-band top, and states are counted down to −12 eV, or −17 for Hg 5d. A shell may have gaps between its marks, so its centre is a mean and needn't be a level. Weight in a distant band can pull a mark far out, and the centre too.", "The shares of the highest filled and the lowest empty state are means over any states that are degenerate with them. Those within 0.3 eV can differ, since a flatter band nearby can outweigh that state.", "The rest of the states lies in shells that aren't named, such as most elements' outer s, or in no orbital, as between the atoms. At the lowest empty state it is so large that the named shells are a poor description. Most metals' empty p shells aren't projected on, so their neighbours' counts and shares take in part of that weight.", "These states are calculated without spin–orbit coupling, which would split Hg 5d.", "The remaining notes are on the crystal's structure and ground state.", "The gap in r²SCAN is typically 20 to 30% too narrow, by our tests."], "structure": {"cell": {"a": 5.734, "b": 8.803, "c": 7.135}, "sites": [["Hg", "4a", 0, 0, 0], ["Cr", "4c", 0, 0.3624, 0.25], ["O", "8f", 0, 0.2583, 0.0637], ["O", "8g", 0.2403, 0.4716, 0.25]], "relaxed_in": "r²SCAN", "starting_structure": "a calculated one from the Materials Project"}, "values": {"filled_shells": {"Hg 5d": {"electrons_per_atom": 9.8, "centre_eV": -4.91, "lower_mark_eV": -6.0, "upper_mark_eV": -2.1}, "Cr 3d": {"electrons_per_atom": 3.9, "centre_eV": -4.06, "lower_mark_eV": -5.7, "upper_mark_eV": -2.5}, "O 2p": {"electrons_per_atom": 4.7, "centre_eV": -2.77, "lower_mark_eV": -5.5, "upper_mark_eV": -0.7}}, "shares_within_0.3_eV_of_the_valence_band_top_percent": {"O 2p": 81, "Hg 5d": 16, "Cr 3d": 2, "the rest": 1}, "shares_within_0.3_eV_of_the_conduction_band_bottom_percent": {"Cr 3d": 44, "O 2p": 18, "the rest": 38}, "shares_of_the_highest_filled_state_percent": {"O 2p": 84, "Hg 5d": 15, "Cr 3d": 1}, "shares_of_the_lowest_empty_state_percent": {"Cr 3d": 42, "O 2p": 14, "Hg 5d": 1, "the rest": 44}}, "ground_state": {"method": "r²SCAN", "program": "our DFT code", "energy_above_hull_meV_per_atom": 0, "magnetic_order": "none"}, "run_times": {"this_property": ["Our DFT code, r²SCAN single point with density of states (12 atoms, 100 k-points, 1,152-point k-mesh for the density of states): 17 s on 16 vCPUs (AMD EPYC)."]}}